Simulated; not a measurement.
{"material": "amorphous Sb₂₆Te₅₈Se₁₆", "family": "selector and phase-change alloys", "design": {"base": "Te", "second": "Se", "second_percent": 16, "third": "Sb", "third_percent": 26, "fourth": null, "fourth_percent": 0}, "nominal_atomic_percent": {"Sb": 26.0, "Se": 16.0, "Te": 58.0}, "method": "One cell of this glass, which learned potentials quenched from the melt and DFT then relaxed. One cell's values scatter about the glass's. The melts were cooled under a load, which was chosen to bring six trial glasses near their measured densities. So fast a quench leaves more disorder than a real glass has, and the composition may really crystallise or unmix. VASP then calculated the cells in r²SCAN+rVV10 at one k-point, without spin. A cell counts as relaxed if no force is over 0.15 eV/Å. A learned potential proposes how the ions follow a strain or a field, and directions in which it slides are pinned. That can leave one cell's modulus a fifth too high. The moduli are Voigt's averages, an upper bound. Neighbours are counted within 0.4 Å of the sum of their covalent radii but not across four-membered rings, and their means are over the atoms. The mean bond length averages each kind of bond's median. The formation energy is from the elements' crystals and molecules, whose runs had their own cutoff and k-meshes, with no correction. The electrons' responses are plain r²SCAN's. The spectrum is of independent electrons on a finer mesh, with the empty bands raised by HSE06's shift. Tauc's line is fitted where α is 100,000 to 400,000 per cm. The index is at 1550 nm, from that spectrum alone. The index leaves out the defects' absorption, below the Tauc gap or under 0.25 eV in r²SCAN. A nearly gapless cell's index can be a fifth from the others'.", "check_against_measurements": {"summary": "Against measurements on chalcogenide films and glasses, this method's mean error, and its root-mean-square error in a change, were: density 3% low and 4% (32 cases, and 1 with no value); Young's modulus 14% low and 20% (32 cases); index 7% high and 11% (18 cases); dielectric constant κ 4% high and 24% (8 cases, and 2 with no value); Tauc gap 22% low and 29% (27 cases). Over amorphous materials of all sorts, they were 1% high and 2% for 50 bond lengths, and 1% high and 13% for 53 coordination numbers. Between like materials the Tauc gap did no better than predicting no change. There were too few cases to judge dielectric constant κ. No formation energy or thermal conductivity was compared.", "properties": {"density": {"bar": "met", "least_change_taken_as_resolved": "10%"}, "Young's modulus": {"bar": "missed, with an error in a change of 20%, against a bar of 13% and 44% for predicting no change", "least_change_taken_as_resolved": "22%"}, "refractive index": {"bar": "missed, with an error in a change of 11%, against a bar of 3.5% and 22% for predicting no change", "least_change_taken_as_resolved": "13%"}, "mean bond length": {"bar": "missed, with an error in a change of 2.7% among films, against a bar of 2% and 22% for predicting no change", "least_change_taken_as_resolved": "4%"}, "mean coordination number": {"bar": "missed, with an error in a change of 13% (15% among films), against a bar of 10% and 69% for predicting no change", "least_change_taken_as_resolved": "17%"}}, "failed": {"Tauc gap, between like materials": "an error in a change of 29%, against a bar of 9% and 24% for predicting no change"}}, "atoms_in_the_cell": {"Sb": 26, "Se": 16, "Te": 58}, "density_g_per_cm3": 5.659, "youngs_modulus_gpa": 20.977, "mean_coordination": 2.54, "mean_bond_length_angstrom": 2.828, "formation_energy_ev_per_atom": -0.012, "bulk_modulus_gpa": 17.292, "shear_modulus_gpa": 8.081, "failures": [], "structure_from_the_learned_potential": {"cubic_cell_side_angstrom": 14.914, "positions_angstrom": {"Sb": [[8.999, 11.401, 14.033], [6.718, 14.101, 1.067], [4.315, 10.742, 6.188], [1.886, 4.625, 2.282], [5.899, 13.725, 8.848], [3.076, 7.795, 0.181], [8.402, 1.803, 3.317], [13.502, 14.197, 4.39], [7.275, 4.992, 5.76], [4.944, 11.709, 13.235], [8.118, 11.068, 7.12], [14.588, 3.476, 13.244], [13.296, 11.487, 1.473], [11.642, 3.719, 4.594], [14.068, 6.995, 0.296], [2.814, 5.891, 8.867], [11.636, 10.334, 9.529], [6.908, 4.252, 11.176], [10.776, 2.611, 12.005], [3.709, 2.182, 9.6], [7.856, 14.73, 11.972], [9.684, 2.628, 8.122], [0.277, 9.595, 11.999], [6.258, 13.775, 4.88], [4.368, 1.682, 3.191], [5.893, 4.969, 1.772]], "Se": [[8.419, 13.894, 3.088], [6.415, 11.052, 4.607], [1.998, 1.784, 1.42], [12.405, 13.858, 1.977], [3.407, 3.765, 7.52], [6.029, 2.157, 1.255], [3.465, 5.056, 0.201], [5.765, 10.693, 8.401], [6.462, 1.683, 5.095], [4.555, 13.865, 2.583], [8.251, 4.67, 3.378], [8.017, 13.714, 7.0], [9.641, 4.343, 10.361], [9.243, 13.982, 14.16], [9.533, 11.886, 9.31], [14.449, 4.452, 0.924]], "Te": [[12.451, 2.279, 8.526], [12.367, 9.273, 13.374], [1.344, 12.787, 1.171], [1.342, 7.605, 2.473], [10.011, 8.246, 11.007], [6.561, 1.681, 9.304], [10.489, 11.152, 2.076], [14.264, 12.409, 11.123], [5.091, 0.056, 13.196], [11.023, 9.093, 7.045], [5.665, 7.976, 1.936], [12.05, 13.071, 7.996], [1.511, 14.594, 4.23], [2.745, 9.55, 10.331], [0.869, 2.293, 5.129], [11.808, 5.684, 13.593], [1.667, 7.074, 6.315], [14.176, 8.299, 9.541], [9.992, 5.162, 6.77], [12.156, 6.503, 10.346], [10.496, 0.305, 10.42], [7.31, 11.593, 11.621], [1.296, 12.498, 8.88], [2.22, 2.152, 13.816], [1.346, 9.896, 7.444], [10.267, 7.589, 4.155], [14.545, 14.357, 7.559], [13.614, 7.93, 6.361], [6.178, 6.602, 9.731], [0.998, 6.873, 13.063], [0.219, 4.954, 9.67], [1.874, 11.357, 3.522], [4.445, 7.922, 5.468], [8.389, 2.29, 13.528], [12.983, 6.73, 3.867], [8.474, 7.81, 8.674], [11.232, 12.251, 5.452], [3.902, 4.352, 11.426], [3.714, 13.618, 11.165], [10.806, 4.904, 1.162], [11.203, 2.183, 1.221], [0.572, 2.333, 10.494], [4.372, 4.671, 4.132], [7.344, 7.834, 5.483], [13.664, 2.132, 3.174], [0.82, 14.617, 12.813], [3.92, 14.137, 6.89], [2.061, 10.739, 14.314], [7.617, 5.371, 13.794], [9.96, 8.463, 1.587], [6.671, 11.239, 0.83], [7.02, 8.065, 14.376], [12.387, 12.024, 13.497], [14.067, 11.297, 4.478], [4.628, 8.888, 12.414], [13.42, 0.963, 13.961], [13.448, 4.222, 6.763], [10.391, 1.267, 5.387]]}}, "structure_relaxed_by_dft": {"cubic_cell_side_angstrom": 15.142, "positions_angstrom": {"Sb": [[9.13, 11.579, 13.793], [6.762, 14.393, 0.934], [4.215, 10.987, 5.839], [1.656, 4.64, 2.655], [5.869, 13.805, 8.741], [3.116, 7.868, 0.677], [8.458, 1.892, 3.31], [13.541, 14.177, 4.28], [7.262, 4.821, 5.924], [5.189, 12.074, 12.797], [7.888, 10.962, 6.741], [15.048, 3.439, 13.487], [13.134, 11.532, 1.176], [11.621, 3.925, 4.646], [14.272, 7.037, 0.559], [3.003, 5.988, 9.733], [12.255, 10.582, 9.778], [7.04, 4.715, 11.292], [10.86, 2.851, 12.256], [3.949, 2.25, 9.631], [8.058, 14.94, 11.911], [9.88, 3.075, 8.385], [0.593, 9.789, 12.365], [6.555, 13.935, 4.736], [4.351, 1.498, 3.265], [5.873, 5.083, 2.012]], "Se": [[8.644, 14.246, 2.848], [6.548, 11.065, 4.441], [1.898, 1.742, 1.667], [12.873, 14.069, 1.761], [3.962, 4.337, 7.979], [5.988, 2.052, 1.333], [3.243, 5.184, 0.605], [5.59, 10.605, 8.01], [6.541, 1.516, 5.082], [4.71, 13.894, 2.543], [8.226, 4.826, 3.497], [8.15, 13.573, 7.045], [10.013, 4.741, 10.597], [9.372, 14.136, 14.092], [10.285, 12.384, 9.598], [14.606, 4.507, 1.133]], "Te": [[12.729, 2.753, 8.545], [12.605, 9.258, 13.614], [1.058, 12.885, 0.681], [1.119, 7.502, 3.107], [10.595, 8.503, 11.193], [6.667, 1.412, 9.2], [10.286, 11.321, 1.719], [14.656, 12.748, 11.151], [5.346, 14.935, 13.141], [11.451, 9.21, 7.252], [5.693, 8.051, 2.414], [12.142, 13.222, 7.999], [1.213, 14.515, 4.418], [3.061, 9.708, 10.727], [0.524, 1.995, 5.551], [12.142, 5.891, 13.912], [2.069, 7.313, 7.256], [14.547, 8.402, 9.826], [10.02, 5.509, 6.764], [12.61, 6.527, 10.496], [10.814, 0.731, 10.439], [7.581, 11.721, 11.236], [1.385, 13.185, 8.96], [2.311, 2.05, 14.338], [1.946, 10.014, 8.179], [10.137, 7.968, 4.182], [14.906, 0.485, 7.76], [13.98, 8.161, 6.72], [6.439, 7.441, 10.587], [1.102, 7.13, 13.585], [0.35, 4.786, 9.734], [1.551, 11.524, 3.184], [4.249, 7.87, 4.865], [8.313, 2.27, 13.412], [12.928, 7.37, 4.048], [8.627, 8.126, 9.053], [11.236, 11.701, 5.826], [4.253, 3.941, 11.901], [3.443, 14.085, 10.746], [10.878, 5.057, 1.126], [11.428, 2.338, 1.185], [0.704, 2.288, 10.934], [4.42, 4.456, 4.315], [6.586, 7.521, 6.424], [13.533, 2.089, 3.22], [0.776, 14.793, 13.082], [4.067, 14.063, 6.525], [2.525, 11.001, 14.441], [7.665, 5.366, 14.014], [10.084, 8.567, 1.493], [6.643, 11.379, 0.123], [7.219, 8.104, 14.418], [12.565, 12.072, 13.48], [14.127, 11.264, 4.292], [4.656, 8.004, 13.325], [13.639, 1.036, 14.13], [13.634, 4.492, 6.577], [10.353, 1.527, 5.548]]}}, "run_times": ["melt and quench on a learned NEP in LAMMPS, and an anneal on PET-MAD-S 1.6, 6 runs (100 atoms): 865 to 1,418 s each on 4 vCPUs (AMD EPYC).", "r²SCAN+rVV10 relaxation in VASP, 6 runs (100 atoms): 1,301 to 2,966 s each on 16 vCPUs (AMD EPYC, Intel Xeon).", "a step, with no result, 4 runs: 90 to 5,961 s each on 16 vCPUs (AMD EPYC, Intel Xeon).", "r²SCAN+rVV10 elastic constants in VASP, 6 runs (100 atoms): 1,175 to 1,613 s each on 16 vCPUs (AMD EPYC, Intel Xeon).", "HSE06 levels in VASP, 4 runs (100 atoms): 167 to 271 s each on 16 vCPUs (AMD EPYC, Intel Xeon).", "r²SCAN optical spectrum in VASP, 4 runs (100 atoms): 383 to 773 s each on 16 vCPUs (AMD EPYC, Intel Xeon)."]}